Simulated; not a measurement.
{"formula": "VNi9Ga2", "space_group": "P4/mmm", "property": "plasma frequency and Fermi velocity", "method": {"name": "r²SCAN", "program": "The DFT code and BoltzTraP2 26.3.1", "known_error": "In our tests on 28 metals, its plasma frequencies missed the measured ones by 13% in the median and were mostly too high, most of all in the magnets Fe and FeSn, at 1.7 and 2.6 times the measured."}, "notes": ["BoltzTraP2 interpolated the bands from 371 irreducible k-points. The sums over the Fermi surface are at 300 K, without spin–orbit coupling. The plasma frequency is Drude's, unscreened. All electrons are taken to have one mean free path λ, which isn't calculated. Correlations that make electrons heavier are left out.", "These are the figures of the magnetic order that is given, and can change much with that order."], "caution": "The crystal's structure or ground state is in some doubt; see the notes after the results.", "values": {"plasma_frequency_eV": 2.37, "rms_fermi_velocity_1e5_m_per_s": 2.07, "resistivity_times_mean_free_path_1e-16_ohm_m2": 23.2, "lowest_plasma_frequency_eV": 2.12, "highest_plasma_frequency_eV": 2.49, "resistivity_times_mean_free_path_along_best_axis_1e-16_ohm_m2": 21.1, "resistivity_times_mean_free_path_along_worst_axis_1e-16_ohm_m2": 29.2, "spin_polarisation_of_current_percent": 4}, "structure": {"cell": {"a": 3.535, "c": 10.528}, "sites": [["V", "1a", 0, 0, 0], ["Ni", "1c", 0.5, 0.5, 0], ["Ni", "2e", 0, 0.5, 0.5], ["Ni", "2h", 0.5, 0.5, 0.3321], ["Ni", "4i", 0, 0.5, 0.1623], ["Ga", "2g", 0, 0, 0.3342]], "relaxed_in": "r²SCAN", "starting_structure": "a calculated one, made by putting other elements into a structure from the Materials Project or the Crystallography Open Database and relaxing it with the learned potential PET-OMat"}, "ground_state": {"method": "r²SCAN", "program": "dft", "energy_above_hull_meV_per_atom": 0, "magnetic_order": "ferrimagnetic", "kind_of_order_is_decided_in_this_method": false}, "notes_on_the_results": {"notes": ["The plasma frequency is 2.49 eV in the ab plane and 2.12 along c, with a root mean square of 2.37.", "The resistivity times λ is 21.1 × 10⁻¹⁶ Ω m² in the ab plane and 29.2 along c, with a harmonic mean of 23.2.", "The mean plasma frequency is 1.71 eV for the majority spin and 1.64 eV for the minority spin, which add in squares. In these sums the two spins have 0.07 and 0.48 states per eV and atom, with root-mean-square velocities of 4.25 and 1.53 × 10⁵ m/s. With one relaxation time, the current's spin polarisation is 4%, in favour of the majority spin.", "The remaining notes are on the crystal's structure and ground state.", "The magnetic order is undecided, since the lowest states are too close to rank with confidence. DFT often gives a metal weak moments that the real one lacks, so this one's may not be real."]}, "run_times": {"this_property": ["r²SCAN single point with band energies, 5 runs (12 atoms, 784 k-points, spin-polarised): from 23 s (bands at 164 k-points) to 38 s (bands at 371 k-points) on 16 vCPUs (AMD EPYC), summing to 2.6 min.", "BoltzTraP2, band interpolation and Boltzmann transport, 3 runs (12 atoms): from 8 s (20 bands, 72 irreducible k-points) to 10 s (21 bands, 371 irreducible k-points) on 4 vCPUs (AMD EPYC), summing to 27 s.", "Together these used 44 vCPU-minutes."]}}